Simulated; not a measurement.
{"formula": "BaSnS2", "space_group": "P2_1/c", "property": "Seebeck coefficient against doping and temperature", "of": {"carriers": "electrons"}, "method": {"name": "Boltzmann equation at a constant relaxation time, on HSE06's bands with spin–orbit coupling, as our own script fitted them to its levels and r²SCAN's", "program": "The DFT code and BoltzTraP2 26.3.1", "known_error": "In our only tests with gaps over 1 eV in r²SCAN, on three oxides and TiCoSb, whose gaps reach 2.2 eV, it fell short of all 14 measured coefficients, typically by a third. Our checks add no k-points between the lines that a note describes, so a value can occasionally be off by several times what they show, above all where many bands cross near an edge, as in a supercell."}, "notes": ["Each mass is that of one parabolic band with as many electrons and the same conductivity or Seebeck coefficient.", "The values without an axis are for grains of all orientations side by side. In so low a symmetry the axes are the conductivity's principal ones, which are found anew at each doping and temperature.", "While one sign of carrier conducts, the coefficient depends on how the relaxation time changes with energy, and not on its length. The second set of values has scattering in proportion to the density of states, which in doped crystals missed measurements by more, nearly always falling short, and sometimes had the wrong sign.", "The highest power factor is sought among the dopings of 10¹⁷ to 10²¹ per cm³ that give the coefficient the carriers' own sign, and leave the Fermi level within 0.5 eV of the gap.", "Doping only moves the Fermi level in the static crystal's bands, which is crude at 10²¹ per cm³. Phonon drag and polarons are left out, and whether the crystal can be so doped or so heated isn't calculated.", "The remaining notes are on the crystal's structure and ground state.", "The gap in r²SCAN+rVV10 is typically 20 to 30% too narrow, by our tests."], "values": {"net_doping_per_cm3": [1e+18, 1e+19, 1e+20, 1e+21], "seebeck_coefficient_microvolt_per_K": {"300 K": [-521, -326, -153, -46], "600 K": [-624, -427, -236, -81], "900 K": [-680, -482, -288, -115]}, "seebeck_coefficient_with_scattering_by_density_of_states_microvolt_per_K": {"300 K": [-450, -256, -96, -21], "600 K": [-548, -351, -166, -33], "900 K": [-606, -408, -216, -56]}, "seebeck_coefficient_by_axis_microvolt_per_K": {"best conducting": {"300 K": [-504, -309, -139, -42], "600 K": [-609, -412, -223, -77], "900 K": [-668, -470, -277, -109]}, "second": {"300 K": [-572, -375, -183, -53], "600 K": [-657, -459, -262, -87], "900 K": [-700, -502, -304, -118]}, "third": {"300 K": [-511, -316, -142, -28], "600 K": [-605, -407, -216, -68], "900 K": [-668, -470, -276, -128]}}, "conductivity_over_relaxation_time_1e18_per_ohm_m_s": {"300 K": [0.044, 0.44, 4.6, 39], "600 K": [0.043, 0.43, 4.3, 35], "900 K": [0.039, 0.39, 3.8, 31]}, "conductivity_over_relaxation_time_by_axis_1e18_per_ohm_m_s": {"best conducting": {"300 K": [0.082, 0.81, 7.7, 54], "600 K": [0.071, 0.7, 6.7, 49], "900 K": [0.06, 0.59, 5.7, 44]}, "second": {"300 K": [0.031, 0.32, 4.3, 52], "600 K": [0.044, 0.44, 4.7, 46], "900 K": [0.044, 0.44, 4.5, 41]}, "third": {"300 K": [0.018, 0.18, 1.8, 10], "600 K": [0.016, 0.16, 1.5, 9.6], "900 K": [0.013, 0.13, 1.2, 9.1]}}, "fermi_level_above_the_conduction_band_bottom_eV": {"300 K": [-0.08, -0.02, 0.06, 0.25], "600 K": [-0.23, -0.11, 0.02, 0.23], "900 K": [-0.41, -0.23, -0.04, 0.21]}, "conductivity_mass_in_electron_masses": {"300 K": [0.65, 0.64, 0.61, 0.73], "600 K": [0.65, 0.65, 0.66, 0.8], "900 K": [0.72, 0.72, 0.74, 0.9]}, "seebeck_mass_in_electron_masses": {"300 K": [1.2, 1.3, 1.4, 1.5], "600 K": [1.4, 1.4, 1.4, 1.4], "900 K": [1.4, 1.4, 1.4, 1.4]}, "highest_power_factor_over_relaxation_time_1e10_W_per_m_K2_s": {"300 K": 11, "600 K": 30, "900 K": 46}, "doping_at_that_power_factor_per_cm3": {"300 K": 2e+20, "600 K": 4e+20, "900 K": 5e+20}, "seebeck_coefficient_at_that_power_factor_microvolt_per_K": {"300 K": -117, "600 K": -144, "900 K": -162}, "gap_of_these_bands_eV": 2.36}, "structure": {"cell": {"a": 6.102, "b": 12.155, "c": 6.262, "beta": 97.26}, "sites": [["Ba", "4e", 0.063, 0.1188, 0.2594], ["Sn", "4e", 0.4527, 0.6317, 0.6979], ["S", "4e", 0.1311, 0.125, 0.7669], ["S", "4e", 0.4221, 0.6605, 0.1061]], "relaxed_in": "r²SCAN+rVV10", "starting_structure": "a measured one from the Crystallography Open Database"}, "ground_state": {"method": "r²SCAN+rVV10", "program": "dft", "energy_above_hull_meV_per_atom": 0, "magnetic_order": "none"}, "notes_on_the_results": {"notes": ["The bands are r²SCAN's, corrected by a fit to HSE06's own levels at 36 k-points. Near the edges the fit misses a point that is left out of it by about 3 meV, on average.", "The bands have a gap of 2.36 eV, against a gap of 2.03 eV in r²SCAN with spin–orbit coupling.", "The sums count the calculated bands' states within 1.2 eV of the band edges, with BoltzTraP2's limit on the Fermi function's argument (fd._FD_XMAX) set to 60. For the second set, our script finds the mean squared velocity at each energy in bins of 0.005 meV, on up to eight randomly shifted k-meshes.", "BoltzTraP2 interpolated the bands from 1,863 k-points that symmetry leaves distinct, and misses further points near the edges by about 1 meV. The crystal's lattice planes lie up to 12.2 Å apart, so each k-point near a band edge was put on a line of 16 across the zone, at right angles to those planes. As a check, the sums were repeated with lines of half as many, and with a Fourier series that is smoother from one line to the next, each time with other random shifts. That changes the given tables of Seebeck coefficients and conductivities by 1% or less, with a coefficient's size taken as at least 86 μV/K and at most 500."]}, "run_times": {"this_property": ["r²SCAN single point (16 atoms, 20 k-points): 9 s on 4 vCPUs (AMD EPYC).", "r²SCAN single point (16 atoms, 84 k-points): 9 s on 16 vCPUs (AMD EPYC).", "r²SCAN single point with band energies, 3 runs (16 atoms, 20 k-points): from 9 s (bands at 33 k-points) to 11 s (bands at 64 k-points) on 16 vCPUs (AMD EPYC), summing to 30 s.", "r²SCAN single point with band energies (16 atoms, 20 k-points, bands at 11 k-points): 15 s on 4 vCPUs (AMD EPYC).", "r²SCAN+SOC single point with band energies, 24 runs (16 atoms, 20 k-points): from 22 s (bands at 6 k-points) to 5.9 min (bands at 97 k-points) on 16 vCPUs, summing to 38 min.", "Gaussian-process model of a hybrid's correction to the bands, 3 runs: 2 to 4 s each on 4 vCPUs (AMD EPYC), summing to 9 s.", "HSE06+SOC single point with band energies, 2 runs (16 atoms, 8 k-points, light settings): 3.7 min (bands at 18 k-points) and 3.8 min (bands at 12 k-points) on 32 vCPUs (AMD EPYC).", "BoltzTraP2, band interpolation and Boltzmann transport, 3 runs (16 atoms, 12 bands): from 13 s (959 irreducible k-points) to 32 s (1,863 irreducible k-points) on 4 vCPUs (AMD EPYC), summing to 71 s.", "Together these used 14 vCPU-hours."]}}